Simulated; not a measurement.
{"formula": "Y2MnO4(AsO4)", "space_group": "I-4m2", "property": "dielectric response", "method": {"name": "r²SCAN+U (U = 1.7 eV on Mn) finite displacements for the vibrations and the Born charges, by forces and Berry phases, and HSE06 perturbation theory for the electronic permittivity, at 0 K, in its magnetic order and averaged over that order's domains", "program": "dft", "known_error": "In our tests of this method on magnetic insulators in which HSE06 gave a value, most of them with a U, the electronic permittivity was typically 5% from the measured one (12 crystals, whose mean errors reached 10%), and the static one typically 7% (15, many measured at room temperature, whose mean errors reached 21%)."}, "notes": ["Perturbation theory here doesn't take r²SCAN with spin, so the electronic permittivity is HSE06's, on the same structure.", "The indices and the reflectance, at normal incidence, hold well below the gap and above the vibrations, and the polarisability is by Clausius and Mossotti's relation. A single permittivity is a mean over directions, and the single index and the reflectance follow from the mean electronic permittivity. The principal indices are listed lowest first, and the birefringence is their spread.", "Tensors have x along a and y in the plane of a and b, and a Born tensor is that of the atom at its site's listed position, with a row for each direction of the field. An element's sites are numbered in the structure's order.", "The listed frequencies are harmonic, at Γ and transverse, with each degenerate set given once. Stability away from Γ wasn't calculated.", "The static permittivity is for a cell that keeps its shape, so it leaves out any part from a piezoelectric strain.", "The remaining notes are on the crystal's structure and ground state.", "In our tests on oxides, the gap in r²SCAN with a U missed measured ones by 0.5 eV on average, and was about as often too wide as too narrow.", "r²SCAN+U can choose the wrong magnetic order, or give one to a crystal that really has none."], "structure": {"cell": {"a": 7.086, "c": 6.256}, "sites": [["Y", "2a", 0, 0, 0], ["Y", "2c", 0, 0.5, 0.25], ["Mn", "2b", 0, 0, 0.5], ["As", "2d", 0, 0.5, 0.75], ["O", "8i", 0.1812, 0, 0.6748], ["O", "8i", 0.3189, 0, 0.0749]], "relaxed_in": "r²SCAN+U (U = 1.7 eV on Mn)", "starting_structure": "a calculated one, made by putting other elements into a structure from the Materials Project or the Crystallography Open Database and relaxing it with the learned potential PET-OMat"}, "values": {"static_permittivity": 10.8, "electronic_permittivity": 3.64, "ionic_permittivity": 7.19, "refractive_index": 1.91, "principal_refractive_indices": [1.844, 1.844, 2.027], "birefringence": 0.183, "reflectance_below_the_gap": 0.097, "electronic_polarisability_Å3_per_formula_unit": 17.5, "static_permittivity_tensor": [[9.36, 0, 0], [0, 9.36, 0], [0, 0, 13.8]], "electronic_permittivity_tensor": [[3.4, 0, 0], [0, 3.4, 0], [0, 0, 4.11]], "born_charges_e": [{"site": "Y1", "mean": 4.07, "tensor": [[3.62, 0, 0], [0, 3.62, 0], [0, 0, 4.96]]}, {"site": "Y2", "mean": 4.48, "tensor": [[4.51, 0, 0], [0, 4.51, 0], [0, 0, 4.43]]}, {"site": "Mn", "mean": 3.69, "tensor": [[3.11, 0, 0], [0, 3.11, 0], [0, 0, 4.85]]}, {"site": "As", "mean": 3.64, "tensor": [[3.41, 0, 0], [0, 3.41, 0], [0, 0, 4.08]]}, {"site": "O1", "mean": -2.01, "tensor": [[-2.78, 0, -1.03], [0, -0.84, 0], [-1.0, 0, -2.4]]}, {"site": "O2", "mean": -1.96, "tensor": [[-2.6, 0, -0.57], [0, -1.1, 0], [-0.47, 0, -2.18]]}], "infrared_active_frequencies_cm-1": [126, 160, 172, 203, 248, 252, 264, 296, 306, 405, 408, 478, 771, 806, 816, 862], "permittivity_that_each_adds": [0.02, 0.12, 0.18, 2.24, 2.3, 0.0, 0.27, 0.16, 0.53, 0.11, 0.12, 0.08, 0.7, 0.29, 0.03, 0.05], "other_optical_frequencies_cm-1": [86, 192, 229, 330, 394, 478, 865, 882], "highest_polar_longitudinal_frequency_cm-1": 937}, "ground_state": {"method": "r²SCAN+U", "program": "dft", "energy_above_hull_meV_per_atom": 67, "magnetic_order": "antiferromagnetic"}, "notes_on_the_results": {"notes": ["Of the 7.19 that the ions add to the mean permittivity, 2.30 comes from the vibration at 248 cm⁻¹ (kinetic energy 47% O and 44% Y), 2.24 from that at 203 cm⁻¹ (53% Y, 29% O and 12% Mn) and 0.70 from that at 771 cm⁻¹ (76% O and 20% Mn). The lowest vibration that adds 0.1 or more is at 160 cm⁻¹ (75% Y), and adds 0.12. The polar vibrations' mean frequency, weighted by what each adds and taken over inverse squares, is 247 cm⁻¹.", "The lowest optical vibration's kinetic energy is 100% O, and the highest one's 100% O.", "For comparison, the crystal was relaxed again and calculated wholly in PBEsol, with a U of 3.9 eV on Mn. Its volume there is 0.9% smaller. Its gap on the k-mesh is then 1.53 eV. That gives a mean electronic permittivity of 4.23 and a static one of 12.0, with the lowest vibration at 81 cm⁻¹. That relaxation, and any run in PBEsol with phonons or Berry phases, count in this record's times, but not in its values."]}, "run_times": {"this_property": ["r²SCAN+U finite-difference Γ-point phonons with their ground state (24 atoms, 48 k-points, spin-polarised): 21 min on 16 vCPUs (Intel Xeon).", "r²SCAN+U single point with Berry-phase polarisation, 45 runs (24 atoms, 75 k-points, spin-polarised): 13 to 69 s each on 16 vCPUs, summing to 27 min.", "HSE06 single point (24 atoms, 16 k-points, spin-polarised): 5.5 min on 16 vCPUs (Intel Xeon).", "HSE06 DFPT permittivity and Born charges with their ground state (24 atoms, 16 k-points, further k-points of its own for the field's response, spin-polarised): 6.7 min on 32 vCPUs (Intel Xeon).", "PBEsol+U single point, 4 runs (24 atoms, spin-polarised): from 16 s (18 k-points, light settings) to 26 s (30 k-points) on 4 vCPUs (AMD EPYC), summing to 83 s.", "PBEsol+U single point (24 atoms, 128 k-points, spin-polarised): 21 s on 16 vCPUs (AMD EPYC).", "PBEsol+U search for the lowest filling of the orbitals, 2 runs (24 atoms, 9 k-points, spin-polarised, light settings): 8 to 17 s each on 4 vCPUs (AMD EPYC).", "PBEsol+U relaxation (24 atoms, 30 k-points, spin-polarised, 6 steps): 20 s on 16 vCPUs (AMD EPYC).", "PBEsol+U single point with band energies, 3 runs (24 atoms, 128 k-points, spin-polarised): from 25 s (bands at 15 k-points) to 47 s (bands at 78 k-points) on 16 vCPUs (AMD EPYC), summing to 99 s.", "PBEsol+U DFPT Γ-point phonons, permittivity and Born charges with their ground state (24 atoms, 48 k-points, further k-points of its own for the field's response, spin-polarised): 5.8 min on 16 vCPUs (Intel Xeon).", "Together these used 20 vCPU-hours."]}}